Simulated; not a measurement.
{"formula": "Ca6GaSb2", "space_group": "P-62m", "property": "magnetic ground state among collinear orders", "method": {"name": "r²SCAN+rVV10", "program": "dft", "known_error": "On metals with no moment on V to Ni or in an f shell in our tests, it told rightly whether a magnet has a net moment or is an antiferromagnet in 4 of 7, gave moments to 7 of 18 that have no magnetic order, and made weak magnets' moments several times too large. Its competing phases and elements may have used any of our builds. Put on one zero, their energies agreed within 0.13 meV per atom in nine of ten, but about one magnetic run in fifty ended in another state."}, "notes": ["The moments are spins alone, and a site's is that within a sphere whose radius is about 0.4 of its atom's shortest bond.", "A label such as Ca1 counts that element's sites, in the structure's order.", "The values with spin–orbit coupling rest on a further run, with no atom moved and the spins started along c. All the others leave it out.", "The polarisation is averaged over about 0.1 eV."], "caution": "Some of these results are doubtful; see the notes after them.", "structure": {"cell": {"a": 8.19, "c": 4.722}, "sites": [["Ca", "3f", 0.4077, 0, 0], ["Ca", "3g", 0.7527, 0, 0.5], ["Ga", "1a", 0, 0, 0], ["Sb", "2d", "1/3", "2/3", 0.5]], "relaxed_in": "r²SCAN+rVV10", "starting_structure": "a calculated one from the Alexandria database"}, "values": {"magnetic_order": "ferromagnetic", "kind_of_order_is_decided_in_this_method": false, "net_moment_μB_per_formula_unit": 1.0, "magnetisation_T": 0.042, "site_moments_μB": {"Ca1": 0.07, "Ca2": 0.05, "Ga": -0.06}, "spin_polarisation_at_fermi_level_percent": 97, "with_spin_orbit": {"net_spin_moment_μB_per_formula_unit": 0.99}, "without_it_on_the_same_k_points": {"net_spin_moment_μB_per_formula_unit": 0.99}, "list_of_orders": [{"order": "parallel spins", "energy_meV_per_magnetic_atom": 0}, {"order": "no moments", "energy_meV_per_magnetic_atom": 12.0}]}, "ground_state": {"method": "r²SCAN+rVV10", "program": "dft", "energy_above_hull_meV_per_atom": 22}, "notes_on_the_results": {"notes": ["A rougher run with slight opposed spins ended close enough in energy to parallel spins that those may not be the lowest, so the kind of order isn't decided.", "By their coarse meshes of k-points, the list's energies can be several meV off.", "DFT often gives a metal weak moments that the real one lacks, so this one's may not be real.", "This is the lowest state found from seven collinear starts. The list's distances and energies, per Ca or Ga atom, are from rougher runs with fewer k-points, on the structure relaxed from parallel spins. With the two compared states relaxed and with the full k-points, the best other state lies 12.1 meV per Ca or Ga atom higher. One rougher run, whose opposed spins are slight within the atomic spheres, ended 4.9 meV per Ca or Ga atom above parallel spins, and isn't counted among the other states. So parallel spins may lead by less or not at all.", "The minority spin has a gap of 0.36 eV, with the Fermi level within 0.05 eV of its upper edge."]}}